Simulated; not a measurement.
{"formula": "Ni2GeO4", "space_group": "Fd-3m", "property": "surface energy and band edges", "of": {"face": "(1 0 0)", "terminations": ["Ni2O4, with Ge at 1.03 Å beneath it as cut", "Ge, with Ni2O4 at 1.03 Å beneath it as cut"]}, "method": {"name": "r²SCAN+U (U = 2.4 eV on Ni) on a slab, with HSE06 for the band edges that are marked so", "program": "dft"}, "notes": ["The cut breaks 11.8 Ni–O (2.06 Å) and 5.9 Ge–O (1.78 Å) bonds per nm², for the two new faces together.", "The slab's two sides differ, so its energy and stress are their means, and any pair of numbers is in the order of the terminations.", "With a U, the d or f electrons at a face may have several states, and no other was sought.", "The slab is bare and stoichiometric. A learned potential (PET-OMat) chose its cut and starting positions, from which r²SCAN+U relaxed it, with its middle held.", "The remaining notes are on the crystal's structure and ground state.", "In our tests on oxides of divalent Mn or Ni, the gap in r²SCAN with a U was mostly too narrow, by up to 1.8 eV.", "r²SCAN+U can choose the wrong magnetic order, or give one to a crystal that really has none."], "caution": "Some of these results are doubtful; see the notes after them.", "structure": {"origin_choice": 2, "cell": {"a": 8.239}, "sites": [["Ni", "16c", 0, 0, 0], ["Ge", "8b", 0.375, 0.375, 0.375], ["O", "32e", 0.2503, 0.2503, 0.2503]], "relaxed_in": "r²SCAN+U (U = 2.4 eV on Ni)", "starting_structure": "a calculated one from the Materials Project", "slab": {"atoms": 84, "thickness_A": 24.7, "surface_cell": {"a": 5.83, "b": 5.83, "gamma": 90.0}}}, "values": {"mean_surface_energy_J_per_m2": null, "ionisation_energy_eV": null, "electron_affinity_eV": null}, "ground_state": {"method": "r²SCAN+U", "program": "dft", "energy_above_hull_meV_per_atom": 0, "magnetic_order": "antiferromagnetic"}, "notes_on_the_results": {"notes": ["The slab, or the cell that it's set against, may not have kept the crystal's state of spins and orbitals, since the slab has under a quarter of that cell's gap. So its figures are unreliable, and none is given as a value.", "The remaining notes are on the crystal's structure and ground state.", "Learned potentials relaxed some other structures of this formula and put them higher, and DFT didn't calculate them, so one may still be lower."], "on_the_method": {"known_error": "None applies, since it gives no value."}}, "run_times": {"this_property": ["The learned potential PET-OMat, first guess at the structure, which DFT may not use (28 atoms): 11 s on 4 vCPUs (AMD EPYC).", "The learned potential PET-OMat, screening and relaxations of candidate slabs, 5 runs: from 8 s (at most 96 atoms) to 6.6 min (at most 189 atoms, 4 faces) on 16 vCPUs, summing to 16 min.", "r²SCAN+U single point, 11 runs (spin-polarised): from 37 s (28 atoms, 5×5×5 k-mesh) to 14 min (84 atoms, 16 k-points, cell with vacuum) on 16 vCPUs (AMD EPYC), summing to 64 min.", "r²SCAN+U single point, 3 runs (28 atoms, spin-polarised): from 49 s (48 k-points) to 85 s (40 k-points) on 4 vCPUs (AMD EPYC), summing to 3.5 min.", "r²SCAN+U single point, 6 runs (spin-polarised, cell with vacuum): from 6.3 min (140 atoms, 4 k-points) to 88 min (84 atoms, 100 k-points) on 32 vCPUs, summing to 4.5 h.", "r²SCAN+U relaxation in a fixed cell, 5 runs (spin-polarised, cell with vacuum): from 3.5 min (56 atoms, 9 k-points, 4 steps) to 37 min (84 atoms, 6 k-points, 8 steps) on 16 vCPUs, summing to 80 min.", "r²SCAN+U relaxation in a fixed cell, 3 runs (spin-polarised, cell with vacuum): from 22 min (140 atoms, 6 k-points, 4 steps) to 75 min (224 atoms, 4 k-points, 4 steps) on 32 vCPUs, summing to 2.1 h.", "r²SCAN+U single point with band energies, 3 runs (spin-polarised, cell with vacuum): from 11 min (84 atoms, 25 k-points, bands at 28 k-points) to 69 min (140 atoms, 8 k-points, bands at 22 k-points) on 32 vCPUs, summing to 92 min.", "r²SCAN+U single point with band energies (28 atoms, 32 k-points, bands at 1 k-point, spin-polarised): 40 s on 4 vCPUs (AMD EPYC).", "HSE06 single point, 3 runs (spin-polarised): from 4.2 min (28 atoms, 32 k-points) to 56 min (56 atoms, 9 k-points, cell with vacuum) on 16 vCPUs (AMD EPYC), summing to 96 min.", "HSE06 single point, 2 runs (spin-polarised, cell with vacuum): 72 min (84 atoms, 6 k-points) and 9.5 h (140 atoms, 4 k-points) on 32 vCPUs.", "r²SCAN+U single point, with its SCF unconverged (224 atoms, 4 k-points, spin-polarised, cell with vacuum): 89 min on 32 vCPUs (Intel Xeon).", "r²SCAN+U single point, out of memory, 2 runs (224 atoms, spin-polarised, cell with vacuum): 35 s (4 k-points) and 51 s (30 k-points) on 32 vCPUs.", "r²SCAN+U single point with band energies, out of memory (224 atoms, 4 k-points, bands at 14 k-points, spin-polarised, cell with vacuum): 34 min on 32 vCPUs (Intel Xeon).", "Together these used 738 vCPU-hours.", "These runs were for 5 cuts of its faces together."]}}